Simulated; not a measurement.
{"formula": "Sr3Fe2N4", "space_group": "Pnna", "property": "relaxed structure and formation energy", "method": {"name": "r²SCAN", "program": "dft", "known_error": "On compounds other than oxides and halides in our tests, it missed measured formation enthalpies by 0.06 eV per atom and volumes by 1.6% on average. Its competing phases and elements may have used any of our builds. Put on one zero, their energies agreed within 0.13 meV per atom in nine of ten, but about one magnetic run in fifty ended in another state."}, "notes": ["A learned potential took the relaxation's first steps, and DFT finished it. No distortion of lower symmetry was looked for, except any that an order of spins or orbitals brings, so the crystal may be unstable against one.", "The hull is built from a list of measured and predicted phases of these elements, in the same method. Most of those were relaxed by a learned potential and then loosely by DFT, which in a few left the potential's cell as it was.", "In our tests the cohesive energies of 22 transition metals missed by 0.4 eV per atom on average, and a compound carries its elements' errors in proportion.", "A label such as Sr1 counts that element's sites, in the structure's order.", "Its gap is called direct or indirect in the zone of the magnetic cell, which is twice as large as the crystal's primitive cell and folds its bands.", "r²SCAN can choose the wrong magnetic order, or give one to a crystal that really has none."], "caution": "Some of these results are doubtful; see the notes after them.", "values": {"formation_energy_eV_per_atom": -0.705, "energy_above_hull_meV_per_atom": 5, "cohesive_energy_eV_per_atom": 4.47, "band_gap_eV": 1.32, "gap_is_direct": true, "least_direct_gap_eV": 1.32, "density_g_per_cm3": 5.1, "volume_Å3_per_atom": 15.56, "magnetic_order": "antiferromagnetic", "kind_of_order_is_decided_in_this_method": true, "net_moment_μB_per_formula_unit": 0.0, "dimensions_of_bonding": 3, "is_polar": false, "nearest_neighbours_Å": {"Fe–N": 1.91, "Sr–N": 2.48}, "neighbours": {"Sr1": "6 N (2 at 2.65, 2 at 2.72 and 2 at 2.86 Å)", "Sr2": "6 N (4 at 2.48 to 2.67 and 2 at 3.13 to 3.20 Å) and 3 Fe (1 at 3.20, 1 at 3.28 and 1 at 3.32 Å) [1 more N at 3.76 Å]", "Fe1": "4 N (2 at 1.91 and 2 at 1.96 Å) and 2 Fe at 2.52 Å [FeN₄ tetrahedron, angles 100 to 121°]", "Fe2": "4 N (2 at 1.96 and 2 at 2.00 Å) and 2 Fe at 2.52 Å [FeN₄ tetrahedron, angles 97 to 125°]", "N1": "2 Fe at 1.96 Å (80° apart) and 4 Sr at 2.55 to 2.86 Å", "N2": "2 Fe at 1.91 and 2.00 Å (80° apart) and 5 Sr (3 at 2.48 to 2.72 and 2 at 3.13 to 3.20 Å)"}, "shortest_distances_of_other_pairs_Å": {"Sr–Fe": 3.15, "Sr–Sr": 3.37}, "lowest_mixture_of_other_formulas": [{"formula": "Sr3Fe3N5", "space_group": "P-1", "share_of_atoms": 0.611, "formation_energy_eV_per_atom": -0.65, "structure_is_from": "the Materials Project"}, {"formula": "Sr3FeN3", "space_group": "P6_3/m", "share_of_atoms": 0.389, "formation_energy_eV_per_atom": -0.805, "structure_is_from": "the Materials Project"}], "energy_above_that_mixture_meV_per_atom": 5}, "structure": {"cell": {"a": 5.958, "b": 9.823, "c": 9.573}, "sites": [["Sr", "4c", 0.25, 0, 0.0985], ["Sr", "8e", 0.1145, 0.1553, 0.4182], ["Fe", "4c", 0.25, 0, 0.7692], ["Fe", "4d", 0.6608, 0.25, 0.25], ["N", "8e", 0.0081, 0.0924, 0.6683], ["N", "8e", 0.1354, 0.647, 0.6222]], "relaxed_in": "r²SCAN", "before_relaxation": {"source": "a calculated one from the Materials Project", "space_group": "Pnna", "cell": {"a": 5.883, "b": 9.944, "c": 9.519}, "sites": [["Sr", "4c", 0.25, 0, 0.0968], ["Sr", "8e", 0.1144, 0.1569, 0.4151], ["Fe", "4c", 0.25, 0, 0.7664], ["Fe", "4d", 0.6551, 0.25, 0.25], ["N", "8e", 0.016, 0.0882, 0.6709], ["N", "8e", 0.1349, 0.6424, 0.6302]]}}, "notes_on_the_results": {"notes": ["Through its 6 N, Sr1 shares faces with 2 Sr, edges with 4 Sr and 3 Fe, and corners with 8 Sr (Sr–N–Sr 117 to 161°) and 6 Fe. Through its 6 N, Sr2 shares a face with 1 Sr, edges with 6 Sr and 3 Fe, and corners with 6 Sr (Sr–N–Sr 117 to 161°) and 6 Fe. Through its 4 N, Fe1 shares edges with 5 Sr and 2 Fe, and corners with 8 Sr. Through its 4 N, Fe2 shares edges with 4 Sr and 2 Fe, and corners with 10 Sr.", "The formation energy is relative to fcc Sr (ferromagnetic in r²SCAN, unlike the real metal; the moments lower that metal by about 8 meV per Sr atom), ferromagnetic bcc Fe and N₂ molecules.", "Another structure of this formula, one from the Materials Project in space group C2/c, lies 33 meV per atom above the crystal.", "Without a U, the gap in r²SCAN of a compound with moments on an open d shell can be several times too narrow."]}, "run_times": {"relaxation_and_ground_state": ["The learned potential PET-OMat, first guess at the structure, which DFT may not use (36 atoms): 9 s on 4 vCPUs (AMD EPYC).", "r²SCAN single point, 3 runs (36 atoms, 16 k-points, spin-polarised): 40 to 48 s each on 4 vCPUs (AMD EPYC), summing to 2.2 min.", "r²SCAN single point, 60 runs: from 12 s (36 atoms, 60 k-points, light settings) to 84 s (36 atoms, 60 k-points, spin-polarised, light settings) on 16 vCPUs (AMD EPYC), summing to 44 min.", "r²SCAN relaxation, 7 runs (spin-polarised): from 41 s (36 atoms, 45 k-points, 6 steps) to 99 s (72 atoms, 3×3×3 k-mesh, 6 steps) on 16 vCPUs (AMD EPYC), summing to 8.3 min.", "r²SCAN single point with band energies, 2 runs (72 atoms, 32 k-points, spin-polarised): 2.2 min (bands at 29 k-points) and 2.4 min (bands at 49 k-points) on 16 vCPUs (AMD EPYC).", "Together these used 15 vCPU-hours."]}}